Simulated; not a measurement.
{"defect": "a vacancy of O", "passivant": "H", "place": "1.0 Å into the amorphous HfO₂ from interface 1, amorphous HfO₂ under amorphous SiO₂", "stack": "amorphous HfO₂ on amorphous SiO₂ (model 2)", "series": ["the passivants of one O vacancy (at O164, a vacancy of O) in a stack of amorphous HfO₂ on amorphous SiO₂ (model 2), by the passivant"], "model": "The clean cell has 225 atoms and is 11.0 × 11.0 Å in the plane. It repeats 12 Å of amorphous HfO₂ and 13 Å of amorphous SiO₂, with no vacuum. The periodic stack has 12 Å of amorphous HfO₂ and 13 Å of amorphous SiO₂, with two abrupt interfaces and no hydrogen. Both glasses were melted and quenched together, with walls to keep their cations from mixing, on the learned potential NEP89, and then annealed on the learned potential PET-MAD, while a restraint kept the layers from polarising along the normal. This one was chosen from 12 that r²SCAN relaxed, by their energies, gaps, built-in fields and odd coordinations. r²SCAN aged it by keeping whichever of 630 local disturbances lowered it, and relaxed its atoms and its period at a fixed area. It is one model of many possible local structures.", "method": "Plane-wave PAW DFT in our DFT code, with waves that fade out about a cutoff of 510 eV and end at 561, the one k-point (¼, ¼, ¼) and 0.01 eV of Gaussian smearing. The meta-GGA r²SCAN and the screened hybrid HSE06 each relaxed all the atoms, at a fixed lattice. The learned potential PET-MAD, which knows no charge, relaxed 36 starts of the bare defect and 44 with the passivant, and proposed their forms. Rough neutral single points, and then the relaxed states' orbitals, suggested which charges could be stable with the Fermi level between about -0.9 and 6.6 eV on HSE06's scale below. No charge past ±4 was tried, nor past ±2 in a cell that differs from the clean one only by an O atom or an added H. r²SCAN relaxed the likeliest forms, and any that were built by rule, with the charge +2, +1, 0 or −1 when bare and +3, +2, +1 or 0 with the passivant. In each charge that the bare defect or the passivated one held, it also relaxed any new form among the lowest two that another learned potential found from those forms and 32 or more distortions. For the bare and the passivated defect that search had two rounds, whose starts and forms are counted together, repeats included. The second had more and other distortions, and handed up to twice as many forms to r²SCAN. At the last, a form in which the passivant had left the vacancy also counted if its charge lay at either of them. Where the passivant lay over 1.2 Å above or below the vacancy, and the fitted dipole put the charge towards that, the model of the images was centred where that dipole was least, of five points from one to the other. HSE06 relaxed the lowest of them, and further starts. Each charge's lowest state was then solved again with a free spin and a search for lower electronic states. A charge counts only if it stays at the defect, and its periodic images are removed by this study's own solution of Komsa and Pasquarello's model for layered dielectrics. The single points are only of the charges that HSE06 holds. So small a cell can't show a shallow level. A layer's band edges are calculated apart, in the same functional on a k-mesh, and lined up by the potential at its inner atoms. They are the bulk material's, and lack a thin layer's confinement, though a monolayer's are those of the lone sheet. A crystal's have r²SCAN's shift from spin–orbit coupling, which nothing else has, and a glass's lie in the tails of its bands. No energy has vibrations or temperature.", "known_errors": "Against 10 measured activation energies of H₂'s reaction with dangling bonds and of the H's loss, with zero-point terms, HSE06 was 0.35 eV off on average (16% of their size). That missed our marks, but beat predicting no change between like cases. The others' mean misses were: HISS 0.36 eV (17%), r²SCAN 0.39 eV (18%). At the Si and Ge of a channel, its barriers counted from H₂ in the gas were on average 0.33 eV too low (21%), and its energies to free an H atom 0.48 eV too high (18%). Some of the measured barriers count from H₂ dissolved in the oxide, which could move that first error by 0.1 eV (6%) either way. Those are all in Si, SiGe, SiC or SiO₂, and no other material's, passivant's or step's energy was checked. r²SCAN's anharmonic X–H stretches were on average 2.6% from 12 measured ones, some of them on free surfaces. That failed our check, as it did no better between like cases than predicting no change. Against 10 measured levels of dangling bonds at Si and SiC under SiO₂, HSE06 was 0.58 eV off on average (28% of the gap). That failed our check, as it did no better between like cases than predicting no change. On Si its +1/0 levels were on average 0.31 eV too low (28%), and its 0/−1 levels 0.13 eV too high (12%). On SiC those of a C adatom over a second-layer C, which may not be the measured centre, were 2.01 eV too high (62%). Against 46 measured levels of main-group defects in bulk crystals, placed in the middle of such stacks' channels, HSE06 gave a value for 43, and was 0.13 eV off on average (7% of the gap). That missed our marks, but beat predicting no change between like cases. Against 24 measured levels of transition metals placed likewise, HSE06 was 0.18 eV off on average (13% of the gap). That passed our check. Against 9 measured levels in insulators, which are less surely assigned, HSE06 gave a value for 7, and was 0.54 eV off on average (8% of the insulator's calculated gap), mostly too low. That missed our marks, but beat predicting no change between like cases. Against 36 measured valence offsets at insulators, HSE06 was 0.73 eV off on average (36% of their size), mostly too low. That missed our marks, but beat predicting no change between like cases. HSE06's isotropic hyperfine couplings were a median of 22% from 9 measured ones. That missed our marks, but beat predicting no change between like cases. This stack's HSE06 barrier for holes from amorphous HfO₂ into amorphous SiO₂, as a mean over its interfaces, is 0.30 eV (30%) under the median of 2 laboratories' measurements. A 4×4 k-mesh moved r²SCAN's formation energies of seven defects by up to 0.03 eV (about 1%) in a stack on Si that is 12 Å wide, and a Si vacancy's by 0.18 eV (about 5%) in one of 11 Å. The search for forms had one round unless the method says two, and it can miss a lower one, above all in a glass. After one round, a harder search put some charge over 0.1 eV lower in r²SCAN in 18 of 70 random defects, by 0.55 eV on average (19% of those formation energies) and up to 1.3. After two, a third round did so in 8 of 50 others, by 0.47 eV on average (23% of those formation energies) and up to 1.0. A state with fewer than two unpaired electrons had our DFT code's light search for lower electronic states, and its standard one lowered none of 180 such states. In 139 defects, VASP's r²SCAN levels on the same structures differed by 0.02 eV on average (0.8% of the first layer's HSE06 gap). In 73 cases drawn at random, a wider search from another seed found a passivated form over 0.1 eV lower in r²SCAN for 21, by up to 3.44 eV (74% of its binding energy). In 69 cases, VASP's r²SCAN binding energy on the same structures differed by 0.03 eV on average (0.5%).", "notes": ["In HSE06's charge +3 the passivant has left the vacancy's neighbours, and bonds only to O203. The stack's own O176 lies within 1.2 Å of the vacant site, so that charge's energies and levels aren't those of an open vacancy.", "In HSE06's charge +2 the passivant has left the vacancy's neighbours, and bonds only to O203. That charge's energies and levels are those of the open vacancy with the passivant beside it.", "The lone interstitial: In HSE06's charge +1 it brings the new bonds Hf6–O197, Hf15–O180, Hf15–O216, Hf19–O63, Hf19–O106, Hf22–O94, Hf22–O201, Hf26–O215, Hf33–O158 and O167–H226. In HSE06's charge −1 it brings the new bonds Hf13–H226, Hf19–H226, Hf22–O201, Hf23–O85 and Hf35–H226.", "Bare: No vacancy was annealed. An ionic glass can close up around an ionised one, so charge +2 may reach lower forms, which would raise its levels. In two bulk cells of amorphous IGZO, anneals gained 0.5 to 0.9 eV, though much of that may have been the glass's own ageing.", "With the passivant: In r²SCAN charge +3 lies 0.64 eV lower, by its relaxation alone, once the defect has moved to a site nearby, which isn't counted here.", "With the passivant: In charge +3 it lies 1.3 Å into the amorphous SiO₂ from interface 1, amorphous HfO₂ under amorphous SiO₂.", "With the passivant: In charge +2 it lies 1.3 Å into the amorphous SiO₂ from interface 1, amorphous HfO₂ under amorphous SiO₂."], "conventions": "Edges, levels and orbitals count from each functional's own valence edge of amorphous HfO₂, where that layer comes nearest to the bare defect, though a lone interstitial inside that layer counts from the edge at its own place. A built-in field makes that edge vary with depth, which moves any energy that changes the charge. A binding energy is what it takes to remove the passivant, and a reaction energy is negative where passivation gives energy off. An energy at an edge or at mid-gap has the Fermi level there in amorphous HfO₂, and each defect in its lowest held charge. Atoms keep their numbers in the clean stack, added ones follow those, and z runs across the layers. Each near atom is at its periodic image nearest the defect, so a bond may cross the cell's edge. An IAO charge is an atom's charge in our DFT code's intrinsic atomic orbitals.", "band_edges_eV": {"HSE06": {"amorphous HfO₂": {"valence": 0.0, "conduction": 5.55}, "amorphous SiO₂": {"valence": -0.91, "conduction": 6.56}}, "HISS": {"amorphous HfO₂": {"valence": 0.0, "conduction": 6.36}, "amorphous SiO₂": {"valence": -1.03, "conduction": 7.51}}, "TASK": {"amorphous HfO₂": {"valence": 0.0, "conduction": 5.32}, "amorphous SiO₂": {"valence": -0.97, "conduction": 7.53}}, "r²SCAN": {"amorphous HfO₂": {"valence": 0.0, "conduction": 4.44}, "amorphous SiO₂": {"valence": -0.83, "conduction": 5.53}}}, "binding_energy_eV": {"against a free H atom": {"with both in charge +2": {"HSE06": 1.66, "HISS": 1.68, "r²SCAN": 1.73}, "with both in charge +1": {"HSE06": 3.75, "HISS": 3.85, "r²SCAN": 3.84}, "at the valence edge": {"HSE06": 5.51, "HISS": 6.11, "r²SCAN": 4.73}, "at mid-gap": {"HSE06": 2.74, "HISS": 2.93, "r²SCAN": 3.14}, "at the conduction edge": {"HSE06": 2.06, "HISS": 1.96, "r²SCAN": 2.51}}, "against interstitial H, as found at one place 5.0 Å into the amorphous HfO₂": {"at the valence edge, where HSE06 gives that the charge +1": {"r²SCAN": 0.02}, "at the conduction edge, where HSE06 gives that the charge −1": {"HSE06": -1.46, "r²SCAN": -0.78}}}, "reaction_energy_at_mid-gap_eV": {"exchanging atoms with H₂ molecules": {"HSE06": -0.47, "HISS": -0.67, "r²SCAN": -0.81}}, "effect on the gap of amorphous HfO₂": {"bare, it has a deep level in the gap; with the passivant, it has a deep level in the gap, but in charge +3 the passivant has left the vacancy": ["HSE06", "HISS", "TASK", "r²SCAN"]}, "lowest_held_charges_as_the_Fermi_level_rises_through_that_gap": {"bare": {"HSE06": ["+2", "+1", "0"], "HISS": ["+2", "+1", "0"], "TASK": ["+2", "+1", "0"], "r²SCAN": ["+2", "+1", "0"]}, "passivated": {"HSE06": ["+3", "+1"], "HISS": ["+3", "+1"], "TASK": ["+3", "+1"], "r²SCAN": ["+3", "+1"]}}, "charge_transition_levels_eV": {"bare": {"+2/+1": {"HSE06": 3.8, "HISS": 4.37, "TASK": 3.4, "r²SCAN": 2.92}, "+1/0": {"HSE06": 3.87, "HISS": 4.47, "TASK": 3.52, "r²SCAN": 3.11}}, "passivated": {"+3/+2, which are never the lowest together in HSE06": {"HSE06": 3.86, "HISS": 4.43, "TASK": 3.44, "r²SCAN": 3.01}, "+3/+1": {"HSE06": 2.78, "HISS": 3.31, "TASK": 2.21, "r²SCAN": 1.91}, "+2/+1, which are never the lowest together in HSE06": {"HSE06": 1.7, "HISS": 2.2, "TASK": 0.97, "r²SCAN": 0.81}}}, "agreement_of_the_functionals": {"spread_of_the_binding_energy_at_mid-gap": "0.40 eV, or 15% of HSE06's binding energy", "all_give_the_reaction_with_the_elements_one_sign": true}, "bare_at_mid-gap_in_HSE06": [{"charge": "+2", "net_spin_moment_mu_B": 0, "atoms": [{"atom": "Hf15", "bonds_angstrom": {"O176": 1.947, "O200": 2.041, "O167": 2.048, "O63": 2.063, "O118": 2.073, "O92": 2.66}, "iao_charge": 1.56, "iao_charge_in_the_clean_stack": 1.59}, {"atom": "Hf8", "bonds_angstrom": {"O176": 1.959, "O110": 2.0, "O203": 2.002, "O207": 2.019, "O224": 2.233}, "iao_charge": 1.63, "iao_charge_in_the_clean_stack": 1.64}, {"atom": "Hf7", "bonds_angstrom": {"O168": 1.937, "O200": 1.991, "O104": 2.178, "O107": 2.197, "O211": 2.201, "O52": 2.4}, "iao_charge": 1.68, "iao_charge_in_the_clean_stack": 1.67}, {"atom": "Hf21", "bonds_angstrom": {"O216": 1.962, "O43": 2.008, "O199": 2.012, "O180": 2.065, "O162": 2.09, "O185": 2.699}, "iao_charge": 1.6, "iao_charge_in_the_clean_stack": 1.62}, {"atom": "O176", "bonds_angstrom": {"Hf15": 1.947, "Hf8": 1.959}, "bond_angles_degrees": [151.6], "iao_charge": -0.73, "iao_charge_in_the_clean_stack": -0.81}, {"atom": "Hf24", "bonds_angstrom": {"O85": 1.996, "O207": 2.026, "O218": 2.085, "O162": 2.085, "O53": 2.099, "O158": 2.138}, "iao_charge": 1.53, "iao_charge_in_the_clean_stack": 1.55}], "distances_across_the_defect_angstrom": {"Hf15–Hf7": 3.71, "Hf15–Hf8": 3.79, "Hf8–Hf7": 4.27}, "new_bonds_angstrom": {"Hf15–O92": 2.66}, "broken_bonds_angstrom": {"Hf21–O176": 3.22, "Hf24–O176": 3.49}, "largest_move_of_a_host_atom_angstrom": {"within 5 Å": 1.15, "beyond": 0.26}, "localised_orbitals": [{"eV": 5.08, "spin": "both", "filling": 0.0, "share_on_the_near_atoms": 0.5, "largest_shares": {"Hf7": 0.26, "Hf31": 0.1, "O200": 0.06, "O168": 0.05}}, {"eV": 5.25, "spin": "both", "filling": 0.0, "share_on_the_near_atoms": 0.52, "largest_shares": {"Hf7": 0.3, "Hf31": 0.09, "Hf15": 0.06}}], "included_correction_for_periodic_images_eV": 0.15}], "passivated_in_HSE06": [{"charge": "+3", "net_spin_moment_mu_B": 0, "atoms": [{"atom": "H226", "bonds_angstrom": {"O203": 0.962}, "iao_charge": 0.43}, {"atom": "Hf21", "bonds_angstrom": {"O216": 1.994, "O199": 2.002, "O43": 2.014, "O162": 2.046, "O180": 2.083, "O185": 2.754}, "iao_charge": 1.59, "iao_charge_in_the_clean_stack": 1.62}, {"atom": "O176", "bonds_angstrom": {"Hf15": 1.947, "Hf8": 1.975}, "bond_angles_degrees": [150.8], "iao_charge": -0.73, "iao_charge_in_the_clean_stack": -0.81}, {"atom": "Hf23", "bonds_angstrom": {"O75": 2.008, "O184": 2.067, "O95": 2.069, "O114": 2.07, "O190": 2.222, "O53": 2.234}, "iao_charge": 1.57, "iao_charge_in_the_clean_stack": 1.57}, {"atom": "O177", "bonds_angstrom": {"Hf19": 1.971, "Hf3": 2.097, "Hf18": 2.319}, "bond_angles_degrees": [97.5, 127.4, 130.0], "iao_charge": -0.78, "iao_charge_in_the_clean_stack": -0.77}, {"atom": "Hf24", "bonds_angstrom": {"O85": 1.969, "O207": 1.998, "O218": 2.094, "O158": 2.108, "O162": 2.118, "O53": 2.135}, "iao_charge": 1.52, "iao_charge_in_the_clean_stack": 1.55}], "new_bonds_angstrom": {"Hf8–O213": 2.44, "Hf18–O177": 2.32, "Hf34–O180": 2.29, "O203–H226": 0.96}, "broken_bonds_angstrom": {"Hf21–O176": 3.77, "Hf23–O177": 3.17, "Hf24–O176": 3.94}, "largest_move_of_a_host_atom_angstrom": {"within 5 Å": 1.73, "beyond": 0.75}, "included_correction_for_periodic_images_eV": 0.4, "near_atoms_angstrom": {"O176": [0.89, -0.28, -0.23], "Hf15": [-0.08, -1.11, -1.7], "O200": [-1.71, 0.06, -1.52], "Hf7": [-2.08, 1.03, 0.22], "Hf8": [2.17, 1.05, 0.46], "O52": [-1.12, 0.39, 2.34], "O211": [-2.52, -1.04, 0.69], "O224": [1.39, 2.41, -0.87], "O110": [1.22, 1.63, 2.1], "O63": [0.43, 0.43, -2.91], "Si150": [-0.28, 1.8, 2.63], "O216": [1.28, -2.91, 0.48], "O87": [-0.32, -2.07, 2.44], "O107": [-1.2, 2.59, 1.52], "O104": [-1.86, 2.89, -0.79], "O118": [-1.03, -3.0, -1.56], "O203": [3.2, -0.7, 1.78], "O207": [3.62, 0.61, -0.92], "H226": [2.79, -1.38, 2.33], "Hf18": [-1.26, 0.91, -4.08], "Hf21": [3.03, -3.38, -0.35], "Hf24": [4.0, -0.32, -2.65], "O53": [2.96, 1.22, -3.71], "O162": [4.08, -2.17, -1.63], "O180": [1.96, -4.5, -1.74], "O85": [3.05, -1.28, -4.09], "O177": [0.33, -5.41], "Hf19": [1.36, -1.76, -5.01], "O199": [4.5, -3.12, 0.99], "O218": [-5.42, 1.04, -2.47], "O95": [1.55, 2.95, -5.08], "O43": [3.34, -5.28, 0.23], "O158": [-5.32, -1.27, -3.49], "Hf23": [2.92, 1.64, -5.9], "O185": [4.49, -4.93, -2.1], "Hf3": [-0.32, 0.63, -7.26], "O190": [4.93, 2.19, -5.13], "O114": [4.11, -0.02, -6.22], "O75": [1.75, 0.97, -7.39], "O184": [3.94, 2.72, -7.33]}}, {"charge": "+2", "net_spin_moment_mu_B": 1, "atoms": [{"atom": "H226", "bonds_angstrom": {"O203": 0.965}, "iao_charge": 0.43}, {"atom": "Hf8", "bonds_angstrom": {"O207": 1.995, "O110": 2.005, "O224": 2.025, "O176": 2.092, "O203": 2.33}, "iao_charge": 1.47, "iao_charge_in_the_clean_stack": 1.64}], "new_bonds_angstrom": {"O203–H226": 0.96}, "largest_move_of_a_host_atom_angstrom": {"within 5 Å": 0.23, "beyond": 0.18}, "hirshfeld_spins": {"Hf8": 0.29, "Hf7": 0.23, "Hf15": 0.2, "O176": 0.05}, "hyperfine_couplings_MHz": [{"atom": "Hf8", "isotope": "Hf-177", "isotropic": 142.0, "principal_values": [129.3, 133.6, 163.0]}, {"atom": "Hf7", "isotope": "Hf-177", "isotropic": 88.5, "principal_values": [77.4, 81.3, 106.8]}, {"atom": "Hf15", "isotope": "Hf-177", "isotropic": 44.6, "principal_values": [33.9, 38.5, 61.3]}, {"atom": "O176", "isotope": "O-17", "isotropic": -10.2, "principal_values": [-24.1, -3.3, -3.2]}], "localised_orbitals": [{"eV": 2.11, "spin": "up", "filling": 1.0, "share_on_the_near_atoms": 0.32, "largest_shares": {"Hf8": 0.24, "Hf7": 0.18, "Hf15": 0.15, "O200": 0.08}}, {"eV": 4.2, "spin": "down", "filling": 0.0, "share_on_the_near_atoms": 0.3, "largest_shares": {"Hf8": 0.22, "Hf7": 0.2, "Hf15": 0.16, "O200": 0.07}}], "included_correction_for_periodic_images_eV": 0.24}, {"charge": "+1", "net_spin_moment_mu_B": 0, "atoms": [{"atom": "H226", "bonds_angstrom": {"Hf8": 2.125, "Hf15": 2.165, "Hf7": 2.195}, "bond_angles_degrees": [104.4, 106.9, 138.1], "iao_charge": -0.34}], "new_bonds_angstrom": {"Hf7–H226": 2.19, "Hf8–H226": 2.13, "Hf15–H226": 2.17}, "largest_move_of_a_host_atom_angstrom": {"within 5 Å": 0.13, "beyond": 0.08}, "included_correction_for_periodic_images_eV": 0.04}], "hydrogen's_vibrations_in_r²SCAN": {"charge": "+3", "stretches_with_only_that_bond's_atoms_moving_per_cm": [{"bond": "O203–H226", "length_angstrom": 0.965, "with_H": {"harmonic": 3777, "anharmonic_fundamental": 3607}, "with_D": {"harmonic": 2749, "anharmonic_fundamental": 2659}}], "harmonic_modes_of_its_H_with_all_other_atoms_held_per_cm": [432, 912, 3667], "their_zero_point_energy_eV": {"H": 0.311, "D": 0.22}}, "higher_forms_with_the_passivant": {"charge +3": {"r²SCAN": [{"eV_higher": 0.3, "net_spin_moment_mu_B": 0, "new_bonds_angstrom": {"Hf8–O213": 2.16, "Hf14–O207": 2.73, "Hf15–O180": 2.31, "Hf21–O203": 2.25, "Hf25–O199": 2.33, "O224–H226": 0.99}, "broken_bonds_angstrom": {"Hf23–O190": 3.42, "Hf24–O176": 3.28, "Hf25–O195": 3.3, "Hf35–O180": 3.71}}, {"eV_higher": 0.34, "net_spin_moment_mu_B": 0, "new_bonds_angstrom": {"Hf8–O213": 2.34, "Hf18–O177": 2.33, "Hf34–O180": 2.26, "O224–H226": 0.98}, "broken_bonds_angstrom": {"Hf5–O156": 2.88, "Hf21–O176": 3.45, "Hf23–O177": 3.18, "Hf24–O176": 3.83}}, {"net_spin_moment_mu_B": 0, "new_bonds_angstrom": {"Hf15–O92": 2.41, "Hf21–O185": 2.35, "O216–H226": 1.03}, "broken_bonds_angstrom": {"Hf21–O176": 3.37, "Hf24–O176": 3.72, "Hf39–O208": 2.95}}, {"eV_higher": 0.88, "net_spin_moment_mu_B": 0, "new_bonds_angstrom": {"Hf15–O92": 2.64, "O110–H226": 0.98}, "broken_bonds_angstrom": {"Hf21–O176": 3.28, "Hf24–O176": 3.55}}]}, "charge +2": {"r²SCAN": [{"eV_higher": 0.39, "net_spin_moment_mu_B": 1, "new_bonds_angstrom": {"O110–H226": 0.97}}, {"eV_higher": 0.81, "net_spin_moment_mu_B": 1, "new_bonds_angstrom": {"Hf21–O185": 2.49, "O216–H226": 0.98}, "broken_bonds_angstrom": {"Hf24–O176": 2.98}}, {"eV_higher": 1.53, "net_spin_moment_mu_B": 1, "new_bonds_angstrom": {"Hf7–H226": 2.21, "Hf8–H226": 2.14}, "broken_bonds_angstrom": {"Hf24–O176": 2.86}}]}, "charge +1": {"r²SCAN": [{"eV_higher": 0.43, "net_spin_moment_mu_B": 0, "new_bonds_angstrom": {"Hf7–H226": 2.02, "Hf8–O42": 2.14, "Hf8–O213": 2.21, "Hf15–O216": 2.64, "Hf15–H226": 2.04, "Hf34–O180": 2.4}, "broken_bonds_angstrom": {"Hf8–O176": 3.59, "Hf35–O180": 2.86}}, {"eV_higher": 1.94, "net_spin_moment_mu_B": 0, "new_bonds_angstrom": {"O203–H226": 0.97}}, {"eV_higher": 2.4, "net_spin_moment_mu_B": 0, "new_bonds_angstrom": {"O110–H226": 0.97}}, {"eV_higher": 2.71, "net_spin_moment_mu_B": 0, "new_bonds_angstrom": {"O216–H226": 1.02}}]}}, "charges_tried_and_not_held_with_the_passivant": {"HSE06": {"0": "an electron lay in the stack's own empty states, wholly or in part"}, "r²SCAN": {"0": "an electron lay in the stack's own empty states, wholly or in part"}}, "run_times": ["r²SCAN relaxation in our DFT code (225 atoms): 92 s on 16 vCPUs (AMD EPYC).", "search of the defect's forms with the learned potential PET-MAD, 6 runs (224 to 226 atoms): 151 to 459 s each on 16 vCPUs (AMD EPYC, Intel Xeon).", "r²SCAN single point with a search for lower states in our DFT code (225 atoms): 206 s on 16 vCPUs (AMD EPYC).", "r²SCAN rough single points on the proposed forms in our DFT code, 8 runs (224 to 226 atoms): 89 to 187 s each on 16 vCPUs (AMD EPYC 9755).", "r²SCAN relaxation in our DFT code, 79 runs (224 to 226 atoms): 12 to 37 s each on one H100.", "relaxations with a learned potential, and not DFT, 18 runs (224 to 226 atoms): 6 to 21 s each on one shared H100.", "r²SCAN single point with a search for lower states in our DFT code, 13 runs (224 to 226 atoms): 15 to 24 s each on one H100.", "HSE06 relaxation in our DFT code (225 atoms): 489 s on 16 vCPUs (AMD EPYC).", "HSE06 single point with a search for lower states in our DFT code (225 atoms): 54 s on one H200.", "HSE06 relaxation in our DFT code, 14 runs (224 to 226 atoms): 18 to 60 s each on one H100.", "HSE06 single point with a search for lower states in our DFT code, 9 runs (224 to 226 atoms): 46 to 57 s each on one H100.", "HISS single point with a search for lower states in our DFT code, 6 runs (224 to 225 atoms): 63 to 77 s each on one H100.", "HISS single point with a search for lower states in our DFT code (225 atoms): 68 s on one H200.", "TASK single point with a search for lower states in our DFT code, 6 runs (224 to 225 atoms): 15 to 26 s each on one H100.", "TASK single point with a search for lower states in our DFT code (225 atoms): 221 s on 16 vCPUs (AMD EPYC).", "r²SCAN displacements of hydrogen in our DFT code (225 atoms): 788 s on 16 vCPUs (AMD EPYC 9755)."]}